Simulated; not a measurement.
{"formula": "TiCr2P3", "space_group": "Pm", "property": "altermagnetism and spin splitting", "method": {"name": "r²SCAN", "program": "dft", "known_error": "Its classing of a given order agreed with a second analysis for all 137 antiferromagnets in our tests, so it is as sure as the calculated order and structure."}, "notes": ["These values belong to the calculated collinear order, which may well not be the real one, and another order would have others.", "The remaining notes are on the crystal's structure and ground state.", "r²SCAN puts the magnetic metals Cr, Fe and Co too low in energy beside many of their compounds, so one that has been made can seem unstable, most of all where that element is among its competing phases.", "r²SCAN can give a metal moments that are too large, or that the real one lacks, and can choose the wrong order.", "r²SCAN's large moments on Cr made several metals' volumes over 5% too large in our tests."], "caution": "The crystal's structure or ground state is in some doubt; see the notes after the results.", "values": {"is_altermagnet": false, "largest_spin_moment_within_a_sphere_μB": 2.61}, "structure": {"cell": {"a": 5.759, "b": 3.502, "c": 17.777, "beta": 90.08}, "sites": [["Ti", "1a", 0, 0, 0], ["Ti", "1a", -0.0049, 0, 0.3358], ["Ti", "1a", 0, 0, 0.6678], ["Ti", "1a", 0.4973, 0, 0.6669], ["Cr", "1a", 0.4946, 0, 0.3268], ["Cr", "1a", 0.4977, 0, 1.0062], ["Cr", "1b", -0.0033, 0.5, 0.4951], ["Cr", "1b", 0.0033, 0.5, 0.166], ["Cr", "1b", -0.006, 0.5, 0.8393], ["Cr", "1b", 0.5032, 0.5, 0.5047], ["Cr", "1b", 0.4948, 0.5, 0.1684], ["Cr", "1b", 0.502, 0.5, 0.8308], ["P", "1a", 0.2445, 0, 0.7834], ["P", "1a", 0.2507, 0, 0.1161], ["P", "1a", 0.2646, 0, 0.4454], ["P", "1a", 0.736, 0, 0.8907], ["P", "1a", 0.7504, 0, 0.2189], ["P", "1a", 0.754, 0, 0.5518], ["P", "1b", 0.2438, 0.5, 0.6084], ["P", "1b", 0.2476, 0.5, 0.2788], ["P", "1b", 0.2688, 0.5, 0.9463], ["P", "1b", 0.7257, 0.5, 0.3885], ["P", "1b", 0.746, 0.5, 0.058], ["P", "1b", 0.7514, 0.5, 0.724]], "relaxed_in": "r²SCAN", "starting_structure": "a calculated one from the Materials Project"}, "ground_state": {"method": "r²SCAN", "program": "dft", "energy_above_hull_meV_per_atom": 37, "magnetic_order": "antiferromagnetic"}, "notes_on_the_results": {"notes": ["In the calculated order, spins are opposed in all of the Cr4–Cr7 pairs at 2.83 Å and in all of the Cr5–Cr8 pairs at 2.84 Å. An element's sites are numbered as they come in the structure. The real crystal's pattern can be another.", "It isn't an altermagnet, since a translation takes one spin's atoms to the other's, which makes the two spins' bands the same at every k-point. None of the orders that were searched is one.", "The remaining notes are on the crystal's structure and ground state.", "The crystal's relaxation moved far from the starting structure.", "The crystal's structure is within 0.1 Å of space group P2/m."]}}